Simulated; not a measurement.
{"formula": "SrCuN", "space_group": "C2/c", "property": "spin–orbit splittings at the band edges", "method": {"name": "r²SCAN with spin–orbit coupling", "program": "dft", "known_error": "In our tests on 11 semiconductors with no atom heavier than tellurium, r²SCAN's split-off energies were typically 5% under the measured ones (in Carrier and Wei, arXiv:cond-mat/0403409), while its gaps are usually too narrow, and its spin splittings have had only one test against measurement (Sakano et al., arXiv:1205.3005)."}, "notes": ["The bands, and so the gap, were made self-consistent with spin–orbit coupling, with no atom moved.", "The crystal has an inversion, which with time reversal keeps every level twofold, so no band's spins are split.", "Coordinates of k are in the reciprocal axes of the conventional cell."], "structure": {"cell": {"a": 13.924, "b": 5.345, "c": 8.946, "beta": 103.41}, "sites": [["Sr", "4e", 0, 0.2719, 0.25], ["Sr", "8f", 0.1682, 0.2366, 0.6262], ["Cu", "4c", 0.25, 0.25, 0], ["Cu", "8f", 0.0723, 0.2448, 0.9333], ["N", "4a", 0, 0, 0], ["N", "8f", 0.1615, 0.4797, 0.884]], "relaxed_in": "r²SCAN", "starting_structure": "a guess, made by putting other elements into another crystal's structure, and relaxing or resizing it with learned potentials"}, "values": {"r²SCAN_gap_without_the_coupling_eV": 0.58, "r²SCAN_gap_with_the_coupling_eV": 0.57, "valence_top_at": "zone-boundary point k = (1, 0, 0)", "conduction_bottom_at": "zone-boundary point k = (1, 0, 0)", "valence_spin_splitting_meV": 0, "valence_spin_splitting_coefficient_α_eV_Å": 0, "conduction_spin_splitting_meV": 0, "conduction_spin_splitting_coefficient_α_eV_Å": 0}, "ground_state": {"method": "r²SCAN", "program": "dft", "energy_above_hull_meV_per_atom": 0, "magnetic_order": "none"}, "notes_on_the_results": {"notes": ["Without the coupling, neither edge is a threefold level that lies clear of the other bands, so no split-off energy is given.", "The remaining notes are on the crystal's structure and ground state.", "At its size, the gap in r²SCAN is typically 20 to 40% too narrow, by our tests, and can be under half the real one."]}, "run_times": {"this_property": ["r²SCAN+SOC single point with band energies (18 atoms, 50 k-points, with a search for the band edges over many further k-points): 20 s on 16 vCPUs (AMD EPYC)."]}}